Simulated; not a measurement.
{"formula": "Pb2O3", "space_group": "R-3", "property": "point defect", "of": {"defect": "O vacancy"}, "method": {"name": "HSE06 supercell at one k-point, with the atoms held where r²SCAN+rVV10 left them after a search in PBEsol, and corrected for its size", "program": "VASP 6.6.1, with our DFT code for the band gap and the permittivities, and pydefect 0.10.1 for the correction", "known_error": "Seven anion vacancies' levels were 0.5 eV from measured ones on average."}, "notes": ["Charges from +2 to −2 were calculated, in a supercell of 60 atoms whose images lie 10.6 Å apart. There, at one mean-value k-point, away from Γ, VASP relaxed twelve defect structures with PBEsol, and then, with r²SCAN+rVV10, the best at each charge that the defect held. A relaxation stops, often at its first step in the second functional, once it is predicted to gain under 4 meV more in the first or 8 meV in the second, and that gain is counted. One that runs out of steps may have up to 50 meV left. The size correction (after Kumagai and Oba) uses a static permittivity of 15.2 to 15.6 by axis.", "The remaining notes are on the crystal's structure and ground state.", "The gap in r²SCAN+rVV10 is typically 20 to 30% too narrow, by our tests."], "caution": "The crystal's structure or ground state is in some doubt; see the notes after the results.", "values": {"host_band_gap_eV": 2.28, "stable_charges": [2, 0, -2], "transition_levels": [{"charges": "+2/0", "above_valence_band_eV": 1.02, "below_conduction_band_eV": 1.26}, {"charges": "0/-2", "above_valence_band_eV": 1.86, "below_conduction_band_eV": 0.42}]}, "structure": {"cell": {"a": 5.712, "c": 17.947}, "sites": [["Pb", "6c", 0, 0, 0.1242], ["Pb", "6c", 0, 0, 0.3381], ["O", "18f", 0.0082, 0.3648, 0.9338]], "relaxed_in": "r²SCAN+rVV10", "starting_structure": "a calculated one from the Open Quantum Materials Database"}, "ground_state": {"method": "r²SCAN+rVV10", "program": "our DFT code", "energy_above_hull_meV_per_atom": 38, "magnetic_order": "none"}, "notes_on_the_results": {"notes": ["VASP then ran HSE06 on five of the defect's structures and on the perfect cell, with the atoms held. Those are the states that were stable in r²SCAN or might become so, and the hybrid hasn't tested any other charge. The valence-band top is the perfect cell's highest level, moved by r²SCAN's step from its k-point to the true top, and the gap of 2.3 eV is HSE06's by our DFT code. These values leave out spin–orbit coupling, which narrows the ground state's gap by 0.06 eV.", "As the Fermi level rises through the gap, the defect's charge goes from +2 to 0, then −2. (+2/0) lies 1.02 eV above the valence-band top and 1.26 eV below the conduction-band bottom. It takes more than one electron at once (negative U), and there the charge +1 lies 0.18 eV higher. (0/−2) lies 1.86 eV above the valence-band top and 0.42 eV below the conduction-band bottom. It takes more than one electron at once (negative U), and there the charge −1 lies 0.17 eV higher.", "Counting from the valence-band top, the study from r²SCAN+rVV10's energies, in the same gap, has (+2/0) at 0.90 eV; (0/−2) at 1.77 eV.", "At a charge of 0, its 3 nearest Pb (at first 2.17 to 2.31 Å away) move by up to 0.3 Å outwards and 0.4 Å inwards. At a charge of −2, its 3 nearest Pb (at first 2.17 to 2.31 Å away) move by up to 0.2 Å outwards and 0.3 Å inwards. At a charge of +2, its 3 nearest Pb (at first 2.17 to 2.31 Å away) move about 0.2 Å outwards.", "The remaining notes are on the crystal's structure and ground state.", "The crystal lies 38 meV per atom above another structure of this formula, one from the Materials Project in space group P2_1/c."]}, "run_times": {"this_property": ["Our DFT code, r²SCAN single point, 2 runs (10 atoms): 4 s (4×4×4 k-mesh) and 11 s (245 k-points) on 4 vCPUs (AMD EPYC).", "Our DFT code, r²SCAN single point with band energies, 4 runs (10 atoms): from 5 s (100 k-points, bands at 4 k-points) to 10 s (4×4×4 k-mesh, bands at 72 k-points) on 4 vCPUs (AMD EPYC), summing to 29 s.", "Our DFT code, HSE06 single point with band energies (10 atoms, 4×4×4 k-mesh, bands at 4 k-points): 57 s on 16 vCPUs (AMD EPYC).", "Our DFT code, r²SCAN DFPT Γ-point phonons, permittivity and Born charges with their ground state (10 atoms, 98 k-points, further k-points of its own for the field's response): 32 s on 16 vCPUs (AMD EPYC).", "pydefect, finite-size charge corrections, 18 runs: 2 to 3 s each on 4 vCPUs, summing to 38 s.", "Its runs, timed or not, include those on the perfect crystal, and the semilocal search for the defect's structures."]}}